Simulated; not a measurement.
{"formula": "KLiCoO3", "space_group": "Cmcm", "property": "magnetocrystalline anisotropy and orbital moments", "method": {"name": "r²SCAN with spin–orbit coupling, in the projected form, by second variation", "program": "dft", "known_error": "Our tests hardly cover such a crystal, and so don't give its error. r²SCAN has no unique form for spins that can tilt. On 60 random magnets with small cells, in the DFT code but with older PAW data and coarser k-meshes, the spin–orbit part in its multicollinear form, which we trust less, differed from the projected form's by a median of 21%, and had the other sign for 6. In the projected form, second variation came within 10% of self-consistent runs for 56 of the 58 of those that had both."}, "notes": ["The anisotropy is for 0 K, and includes the dipolar energy. We haven't tested the orbital moments against measurements.", "An element's sites are numbered as they come in the structure.", "The remaining notes are on the crystal's structure and ground state.", "In our tests on oxides, the gap in r²SCAN with a U missed measured ones by 0.5 eV on average, and was about as often too wide as too narrow.", "r²SCAN+U can choose the wrong magnetic order, or give one to a crystal that really has none."], "caution": "Some of these results are doubtful; see the notes after them.", "structure": {"cell": {"a": 5.369, "b": 9.958, "c": 5.286}, "sites": [["K", "4c", 0, 0.2344, 0.25], ["Li", "4c", 0, 0.9254, 0.25], ["Co", "4c", 0, 0.5525, 0.25], ["O", "4c", 0, 0.7294, 0.25], ["O", "8e", 0.2715, 0, 0]], "relaxed_in": "r²SCAN+U (U = 2.3 eV on Co)", "starting_structure": "a calculated one from the Alexandria database"}, "values": {"anisotropy_constant_MJ_per_m3": 0.24, "anisotropy_energy_meV_per_magnetic_atom": 0.11, "easy_axis": "c", "hard_axis": "b", "direction_is_clear_of_the_known_error": null, "orbital_moments_μB": {"spins along c": {"Co": 0.046, "O1": 0.008}, "spins along a": {"Co": 0.044, "O1": 0.008}}}, "ground_state": {"method": "r²SCAN+U", "program": "dft", "energy_above_hull_meV_per_atom": 66, "magnetic_order": "antiferromagnetic"}, "notes_on_the_results": {"notes": ["In the calculated order, spins are opposed in all of the Co–Co pairs at 2.84 Å. The real crystal's pattern can be another.", "These values may be far off, even in sign, since it is an insulator whose Co has 4 of one spin's d orbitals, and 1 of the other's, over 80% full.", "Spin–orbit coupling is added to the collinear state by second variation. In r²SCAN the spin moments within atomic spheres are Co ±1.95, O1 ±0.51 μB. This calculation leaves out the U, so its moments and gap differ from the ground state's. The magnetic atoms are taken to be those of Co. Without spin–orbit coupling, and on a rough k-mesh, the gap is about 0.7 eV.", "The easiest direction comes out as c. Spins along a cost 0.106 meV per magnetic atom more, and along b, the hardest, 0.404. The barrier between the first two is K = 0.241 MJ/m³, to within about 0.013 from the k-points and their smearing. In our tests on insulators semilocal functionals have missed by as much as this K, so which direction is easiest is in some doubt.", "In meV per magnetic atom, the energy along a less that along c is made of +0.136 from spin–orbit coupling in second variation and −0.029 from the dipolar fields between the atoms (without a sample's shape). Half the change in each element's spin–orbit energy is K +0.000, Li +0.000, Co +0.156, O −0.019. That splits what two elements cause together equally between them, and would add up to the first part if second order were exact.", "Orbital moments are means over a site's atoms, projected on orthogonalised (Löwdin) atomic orbitals, in second variation, and positive where parallel to the atom's spin.", "The dipolar part is summed over the spin density of the run without spin–orbit coupling. It leaves out each atom's field on itself, taking an atom to be all the points that lie nearest to it. With touching spheres as the atoms, it would be −0.030 meV per magnetic atom, in place of −0.029.", "In its projected form, r²SCAN sees the spin density only along the direction that is being tested, so a tilt of the spins away from that direction has no exchange field.", "The finest k-mesh has 1,000 points, with a smearing of 0.05 eV. The directions are compared by their free energies at that smearing. The PAW data and the cutoff, of 594 eV, are the defaults of the DFT code."]}, "run_times": {"this_property": ["r²SCAN single point (12 atoms, 5×5×5 k-mesh, spin-polarised): 22 s on 4 vCPUs (Intel Xeon).", "NumPy and SciPy, dipolar sum over the spin density: 8 s on 4 vCPUs (Intel Xeon).", "r²SCAN single point with force-theorem magnetic anisotropy, continued from the converged state (12 atoms, 5×5×5 k-mesh, 10×10×10 k-mesh for the non-self-consistent bands, spin-polarised): 3.4 min on 4 vCPUs (Intel Xeon).", "Together these used 16 vCPU-minutes."]}}